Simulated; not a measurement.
{"formula": "RbCrUO6", "space_group": "P2_1/c", "property": "refractive index and optical absorption", "method": {"name": "r²SCAN+U by independent particles, moved to HSE06's gap, without excitons, local fields, phonons or spin–orbit coupling", "program": "dft", "known_error": "We have no test on magnets, and in our tests on 54 other crystals with direct gaps over 1.2 eV, it missed the refractive index measured below the gap by 3% on average."}, "notes": ["Spin–orbit coupling, which is left out, narrows the band gap by an estimated 0.17 eV, and may move the onsets by as much.", "The onsets share the error of HSE06's gap. In our tests on 44 magnetic insulators of 3d metals, HSE06 missed the measured gap, mostly an edge of absorption, by 0.7 eV on average, and was usually too wide.", "Coordinates of k are in the reciprocal axes of the conventional cell.", "The remaining notes are on the crystal's structure and ground state.", "In our tests on oxides, the gap in r²SCAN with a U missed measured ones by 0.5 eV on average, and was about as often too wide as too narrow.", "With spin–orbit coupling a gap in r²SCAN+U is usually too narrow, so it needn't be nearer the real one than the gap without.", "r²SCAN+U can choose the wrong magnetic order, or give one to a crystal that really has none."], "caution": "The crystal's structure or ground state is in some doubt; see the notes after the results.", "values": {"refractive_index_at_long_wavelengths": 1.94, "electronic_permittivity": 3.75, "refractive_index_at_589_nm": 2.0, "refractive_index_at_589_nm_by_polarisation": {"at 7° from c": 1.95, "along b": 1.99, "nearly perpendicular to the bc plane": 2.05}, "birefringence_at_long_wavelengths": 0.107, "birefringence_at_589_nm": 0.095, "abbe_number": 21, "onset_of_direct_absorption_at_1_per_μm_eV": 3.51, "onset_above_band_gap_eV": 0.0, "onset_of_direct_absorption_at_10_per_μm_eV": 4.51, "direct_absorption_at_589_nm_per_μm": 0, "efficiency_of_an_ideal_solar_cell_0.5_μm_thick_by_direct_absorption_percent": 1.2}, "structure": {"cell": {"a": 6.979, "b": 8.331, "c": 10.511, "beta": 105.92}, "sites": [["Rb", "4e", 0.0394, 0.2364, 0.3617], ["Cr", "4e", 0.3849, 0.8578, 0.4441], ["U", "4e", 0.4863, 0.0199, 0.1774], ["O", "4e", 0.1552, 0.6306, 0.9331], ["O", "4e", 0.2221, 0.0617, 0.1204], ["O", "4e", 0.2503, 0.0219, 0.7614], ["O", "4e", 0.4178, 0.7092, 0.7865], ["O", "4e", 0.4592, 0.0611, 0.3957], ["O", "4e", 0.4705, 0.6592, 0.5068]], "relaxed_in": "r²SCAN+U (U = 1 eV on Cr and 1 eV on uranium)", "starting_structure": "a measured one from the Crystallography Open Database"}, "ground_state": {"method": "r²SCAN+U", "program": "dft", "energy_above_hull_meV_per_atom": 0, "magnetic_order": "antiferromagnetic"}, "notes_on_the_results": {"notes": ["Every transition is moved up by 1.57 eV, which makes the least direct gap 3.51 eV, as in HSE06. That is also its band gap.", "The transition across r²SCAN+U's least direct gap, at the zone-boundary point k = (0.5, 0.5, −0.5), is weak: its Kane energy 2|p|²/m is 0.03 eV, as a mean over polarisations. No transition at that point up to 3.0 eV higher has a mean Kane energy of 1 eV.", "The polarisations' onsets lie close together: their spread, from where one reaches 1 per μm to where all do, is 0.03 eV.", "Up to 11 eV, the mean ε₂, smoothed, has peaks of 0.70 at 3.8 eV, 3.1 at 5.3 eV and 3.7 at 8.8 eV.", "In a magnet one shift for all transitions is crude, and those within an ion's own shell, which colour many such crystals, are missing. If p, d or f levels of uranium form a band edge, spin–orbit coupling mixes them, which can brighten a weak or forbidden transition, though not one that parity forbids. r²SCAN+U misplaces the f levels of uranium, so the transitions from or to them are unreliable.", "A uranyl group also absorbs light from about 2.5 eV (Skrodzki et al., 2018, Sci. Rep. 8, 11629), by an excitation within the group, which a band gap leaves out.", "The remaining notes are on the crystal's structure and ground state.", "One compound that might be among its lowest competing phases, Rb₂Cr₂U₂O₁₇ (space group P2_1/c, with 92 atoms in its primitive cell), went uncalculated, so the energy above the hull may be too low.", "The ground state's band edges weren't searched for again with spin–orbit coupling, so its gap with that may be too wide."]}, "run_times": {"this_property": ["HSE06 single point with band energies (36 atoms, 12 k-points, bands at 7 k-points, spin-polarised): 27 min on 16 vCPUs (AMD EPYC).", "r²SCAN+U single point with independent-particle optics, 2 runs (36 atoms, 72 k-points, spin-polarised): 3.1 min (1 k-point for the optics, 122 empty bands) and 1.7 h (188 empty bands) on 16 vCPUs (AMD EPYC).", "Together these used 35 vCPU-hours."]}}